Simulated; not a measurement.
{"formula": "GeNb2O6", "space_group": "R3", "property": "refractive index and optical absorption", "method": {"name": "r²SCAN by independent particles, moved to HSE06's gap, without excitons, local fields, phonons or spin–orbit coupling", "program": "dft", "known_error": "In our tests on 54 crystals with direct gaps over 1.2 eV, it missed the refractive index measured below the gap by 3% on average, while Abbe numbers were about a quarter too high, and absorption near the edge was often only half the measured."}, "notes": ["The onsets share the error of HSE06's gap. In our tests on 25 oxides of early transition metals to which it gave 2 to 4 eV, HSE06 missed the measured gap, mostly an edge of absorption, by 0.4 eV on average, and was usually too wide.", "Coordinates of k are in the reciprocal axes of the conventional cell.", "The remaining notes are on the crystal's structure and ground state.", "The gap in r²SCAN is typically 20 to 30% too narrow, by our tests."], "caution": "Some of these results are doubtful; see the notes after them.", "values": {"refractive_index_at_long_wavelengths": 2.24, "electronic_permittivity": 5.04, "refractive_index_at_589_nm": 2.34, "refractive_index_at_589_nm_by_polarisation": {"across c": 2.31, "along c": 2.38}, "birefringence_at_long_wavelengths": 0.068, "birefringence_at_589_nm": 0.067, "abbe_number": 18, "onset_of_direct_absorption_at_1_per_μm_eV": 3.1, "onset_above_band_gap_eV": 0.05, "onset_of_direct_absorption_at_10_per_μm_eV": 4.29, "direct_absorption_at_589_nm_per_μm": 0, "efficiency_of_an_ideal_solar_cell_0.5_μm_thick_by_direct_absorption_percent": 2.0}, "structure": {"cell": {"a": 10.488, "c": 11.602}, "sites": [["Ge", "3a", 0, 0, 0], ["Ge", "3a", 0, 0, 0.2357], ["Ge", "3a", 0, 0, 0.5684], ["Nb", "9b", 0.0031, 0.657, 0.8131], ["Nb", "9b", 0.017, 0.3392, 0.1092], ["O", "9b", 0.0214, 0.5107, 0.428], ["O", "9b", 0.0514, 0.6772, 0.9641], ["O", "9b", 0.0508, 0.3797, 0.9576], ["O", "9b", 0.0836, 0.1675, 0.113], ["O", "9b", 0.1814, 0.3651, 0.4883], ["O", "9b", 0.194, 0.0979, 0.4863]], "relaxed_in": "r²SCAN", "starting_structure": "a guess, made by putting other elements into another crystal's structure, and relaxing or resizing it with learned potentials"}, "ground_state": {"method": "r²SCAN", "program": "dft", "energy_above_hull_meV_per_atom": 72, "magnetic_order": "none"}, "notes_on_the_results": {"notes": ["Every transition is moved up by 0.77 eV, which makes the least direct gap 3.10 eV, as in HSE06. The band gap in HSE06 is 3.04 eV, and without phonons nothing is absorbed between the two.", "The transition across r²SCAN's least direct gap, at a point near k = (0.35, 0.27, 0.47), is weak: its Kane energy 2|p|²/m is 0.05 eV, as a mean over polarisations (0.07 across c and 0.00 along c). The first transition at that point whose mean Kane energy is 1 eV or more lies 1.86 eV higher.", "Some polarisation reaches 1 per μm at 3.10 eV, but from 3.29 to 3.61 eV none does, and only at 3.69 eV do they all. By axis, it is first reached at 3.10 eV across c and 3.69 eV along c. In between, the strongest absorption falls back to 0.00 per μm, at 3.46 eV.", "Up to 10 eV, the mean ε₂, smoothed by 0.1 eV, has peaks of 7.7 at 5.6 eV and 8.5 at 7.0 eV.", "Sunlight (AM1.5G) offers 1.6 mA/cm² above the band gap of 3.04 eV, of which a film 500 nm thick on a mirror, with no reflection at its front, absorbs 0.8 by direct transitions. With only the radiative loss of a perfect absorber with that gap, a film's efficiency would be 2.0%.", "A weaker band lies below the main absorption, and the onset at 1 per μm may be either's.", "The remaining notes are on the crystal's structure and ground state.", "Another structure of this formula, one built by analogy with a form of SnNb₂O₆, in space group Cc, lies 55 meV per atom below the crystal."]}, "run_times": {"this_property": ["HSE06 single point with band energies (27 atoms, 32 k-points, bands at 2 k-points): 79 s on 16 vCPUs (AMD EPYC).", "r²SCAN single point with independent-particle optics, 2 runs (27 atoms, 54 k-points): 51 s (1 k-point for the optics, 69 empty bands) and 18 min (110 empty bands, k·p interpolation between the k-points) on 4 vCPUs (AMD EPYC).", "Together these used 95 vCPU-minutes."]}}